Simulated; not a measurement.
{"formula": "SnO2", "space_group": "Pbcn", "property": "Mössbauer parameters", "of": {"nucleus": "119Sn"}, "method": {"name": "r²SCAN", "program": "dft", "known_error": "In our tests its isomer shifts missed 27 measured ones by 0.12 mm/s on average, and its splittings were typically a quarter off, and too large for tin(II)."}, "notes": ["The parameters are for atoms at rest. Velocities are for the γ ray of 23.87 keV. The splitting has the sign of eQVzz, for the excited level's tabulated quadrupole moment Q of −132 mb (Stone, IAEA, INDC(NDS)-0833, 2021). A site's number counts its element's sites in the structure's order.", "The isomer shift is against CaSnO₃ or SnO₂, from the density at the nucleus by a straight line that is fitted to the measured shifts of 27 sites. How well it ranks similar crystals hasn't been tested.", "Spin–orbit coupling is left out, which can move the gradients at and beside Sn. In our tests it moved some heavy elements' by next to nothing, and Bi's in Bi₂Se₃ by over half.", "The remaining notes are on the crystal's structure and ground state.", "A real form can lie above another if it is made at high pressure or temperature. DFT can also misrank two forms, as r²SCAN puts rutile above anatase, and hcp Co above bcc.", "The gap of an oxide of Zn, Cd, In or tetravalent Sn in r²SCAN is often half the real one."], "structure": {"cell": {"a": 4.721, "b": 5.758, "c": 15.903}, "sites": [["Sn", "4c", 0, 0.0297, 0.25], ["Sn", "8d", 0.0028, 0.3476, 0.084], ["O", "8d", 0.2082, 0.3745, 0.5294], ["O", "8d", 0.2128, 0.0719, 0.3622], ["O", "8d", 0.2271, 0.3035, 0.1949]], "relaxed_in": "r²SCAN", "starting_structure": "a calculated one from the Materials Project"}, "values": {"sites": {"Sn1": {"isomer_shift_mm_per_s": 0.04, "quadrupole_splitting_mm_per_s": 0.31, "Vzz_1e21_V_per_m2": -3.7, "asymmetry": 0.01, "Vzz_axis": "at 51° to its shortest bond (to O)"}, "Sn2": {"isomer_shift_mm_per_s": 0.04, "quadrupole_splitting_mm_per_s": -0.47, "Vzz_1e21_V_per_m2": 5.23, "asymmetry": 0.75, "Vzz_axis": "at 54° to its shortest bond (to O)"}}, "mean_isomer_shift_mm_per_s": 0.04}, "ground_state": {"method": "r²SCAN", "program": "dft", "energy_above_hull_meV_per_atom": 11, "magnetic_order": "none"}, "notes_on_the_results": {"notes": ["By Löwdin's projections, Sn1's valence shell holds 0.81 s and 1.44 p electrons, of which the p orbital along the axis of Vzz holds 0.49 electrons, and the two across it 0.48 each on average; Sn2's valence shell holds 0.81 s and 1.43 p electrons, of which the p orbital along the axis of Vzz holds 0.46 electrons, and the two across it 0.48 each on average. These counts move charge from anions to cations, so they compare only between sites with like neighbours, and to about 0.03 electron. In our tests an imbalance of under 0.2 electron followed the gradient poorly. In a few test crystals an s electron was worth about +3.6 mm/s of shift, and a p electron −0.4.", "The remaining notes are on the crystal's structure and ground state.", "The crystal lies 11 meV per atom above another structure of this formula, one from the Materials Project in space group P4_2/mnm."]}, "run_times": {"this_property": ["r²SCAN single point with electric field gradients (36 atoms, 100 k-points): 11 s on 16 vCPUs (AMD EPYC).", "r²SCAN single point (36 atoms, 100 k-points): 17 s on 16 vCPUs (AMD EPYC).", "Together these used 7.5 vCPU-minutes."]}}